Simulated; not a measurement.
{"formula": "Na2MgRh2O6", "space_group": "C2/m", "property": "electric field gradients and quadrupole couplings", "method": {"name": "r²SCAN", "program": "dft", "known_error": "In our tests on 74 crystals, none a known magnet or with a U, 83 quadrupole couplings lay typically 10% from the measured ones, but small ones can be far off, and in four salts with nearly degenerate d orbitals Fe's Mössbauer splittings were mostly 1.6 to 3 times too large."}, "notes": ["The gradients are for atoms at rest. Vzz is the tensor's principal value of largest size. A coupling is the size of eQVzz/h, for the isotope's tabulated quadrupole moment Q (Stone, IAEA, INDC(NDS)-0833, 2021). A site's number counts its element's sites in the structure's order.", "The gradients are those of the magnetic state, whose order, uneven filling of the orbitals or slight distortion can give a site a gradient or an asymmetry that the structure's symmetry forbids. Where it makes a site's atoms differ, the largest is given. An NQR line leaves out the hyperfine field of that order, which would split it.", "The remaining notes are on the crystal's structure and ground state.", "Without a U, r²SCAN can turn an insulating oxide or halide with moments into a metal.", "r²SCAN can give a metal moments that are too large, or that the real one lacks, and can choose the wrong order."], "caution": "Some of these results are doubtful; see the notes after them.", "structure": {"cell": {"a": 5.241, "b": 8.89, "c": 5.668, "beta": 106.89}, "sites": [["Na", "4g", 0, 0.1694, 0], ["Mg", "2c", 0, 0, 0.5], ["Rh", "4h", 0, 0.3403, 0.5], ["O", "4i", 0.2672, 0, 0.2936], ["O", "8j", 0.2276, 0.1749, 0.6903]], "relaxed_in": "r²SCAN", "starting_structure": "a calculated one from the Alexandria database"}, "values": {"sites": {"Na": {"Vzz_1e21_V_per_m2": -1.01, "asymmetry": 0.06, "Vzz_axis": "at 40° to its shortest bond (to O)", "isotope": "23Na", "quadrupole_coupling_size_MHz": 2.55, "highest_NQR_line_MHz": 1.28}, "Mg": {"Vzz_1e21_V_per_m2": -0.61, "asymmetry": 0.59, "isotope": "25Mg", "quadrupole_coupling_size_MHz": 2.94, "highest_NQR_line_MHz": 0.834}, "Rh": {"Vzz_1e21_V_per_m2": 5.18, "asymmetry": 0.62}, "O1": {"Vzz_1e21_V_per_m2": -7.61, "asymmetry": 0.38, "isotope": "17O", "quadrupole_coupling_size_MHz": 4.71, "highest_NQR_line_MHz": 1.38}, "O2": {"Vzz_1e21_V_per_m2": -8.47, "asymmetry": 0.62, "isotope": "17O", "quadrupole_coupling_size_MHz": 5.25, "highest_NQR_line_MHz": 1.48}}}, "ground_state": {"method": "r²SCAN", "program": "dft", "energy_above_hull_meV_per_atom": 16, "magnetic_order": "antiferromagnetic", "kind_of_order_is_decided_in_this_method": false}, "notes_on_the_results": {"notes": ["At Mg, Rh, O1 and O2, a coarser mesh of k-points may change the gradient by up to a quarter, or by 0.04 × 10²¹ V/m² where it is small.", "The remaining notes are on the crystal's structure and ground state.", "The magnetic order is undecided, since the lowest states are too close to rank with confidence.", "The ground state leaves out spin–orbit coupling, which is strong on Rh, and can change or remove the moments, and with them the order and any gap."]}, "run_times": {"this_property": ["r²SCAN single point with electric field gradients, 2 runs (22 atoms, spin-polarised): 86 s (384 k-points) and 2.6 min (735 k-points) on 16 vCPUs (Intel Xeon)."]}}